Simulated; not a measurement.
{"formula": "BaAg(SeO4)2", "space_group": "P-1", "property": "dielectric response", "method": {"name": "r²SCAN finite displacements for the vibrations and the Born charges, by forces and Berry phases, and HSE06 perturbation theory for the electronic permittivity, at 0 K, in its magnetic order", "program": "dft", "known_error": "In our tests of this method on magnetic insulators in which HSE06 gave a value, most of them with a U, the electronic permittivity was typically 5% from the measured one (12 crystals, whose mean errors reached 10%), and the static one typically 7% (15, many measured at room temperature, whose mean errors reached 21%), but no tested crystal had a moment on a 4d or 5d metal."}, "notes": ["Perturbation theory here doesn't take r²SCAN with spin, so the electronic permittivity is HSE06's, on the same structure.", "The indices and the reflectance, at normal incidence, hold well below the gap and above the vibrations, and the polarisability is by Clausius and Mossotti's relation. A single permittivity is a mean over directions, and the single index and the reflectance follow from the mean electronic permittivity. The principal indices are listed lowest first, and the birefringence is their spread.", "Tensors have x along a and y in the plane of a and b, and a Born tensor is that of the atom at its site's listed position, with a row for each direction of the field. An element's sites are numbered in the structure's order.", "The listed frequencies are harmonic, at Γ and transverse, with each degenerate set given once. Stability away from Γ wasn't calculated.", "The remaining notes are on the crystal's structure and ground state.", "r²SCAN can choose the wrong magnetic order, or give one to a crystal that really has none."], "caution": "Some of these results are doubtful; see the notes after them.", "structure": {"cell": {"a": 5.097, "b": 5.126, "c": 8.134, "alpha": 87.09, "beta": 72.43, "gamma": 61.32}, "sites": [["Ag", "1a", 0, 0, 0], ["Ba", "1g", 0, 0.5, 0.5], ["Se", "2i", 0.4825, 0.7684, 0.2409], ["O", "2i", 0.1607, 0.2617, 0.8198], ["O", "2i", 0.2298, 0.0632, 0.1695], ["O", "2i", 0.354, 0.8341, 0.4548], ["O", "2i", 0.4935, 0.4593, 0.1896]], "relaxed_in": "r²SCAN", "starting_structure": "a calculated one from the Alexandria database"}, "values": {"static_permittivity": 9.09, "electronic_permittivity": 3.48, "ionic_permittivity": 5.61, "refractive_index": 1.87, "principal_refractive_indices": [1.702, 1.9, 1.985], "birefringence": 0.284, "reflectance_below_the_gap": 0.091, "electronic_polarisability_Å3_per_formula_unit": 19.1, "static_permittivity_tensor": [[10.4, -0.34, 0.29], [-0.34, 8.23, -0.52], [0.29, -0.52, 8.65]], "electronic_permittivity_tensor": [[3.92, 0.13, 0.04], [0.13, 3.12, -0.32], [0.04, -0.32, 3.4]], "born_charges_e": [{"site": "Ag", "mean": 2.3, "tensor": [[2.97, 0.64, -0.03], [-0.12, 1.87, -0.16], [0.13, -0.29, 2.06]]}, {"site": "Ba", "mean": 2.86, "tensor": [[2.72, 0.07, 0], [0.07, 2.75, -0.46], [-0.06, -0.04, 3.09]]}, {"site": "Se", "mean": 3.75, "tensor": [[4.55, -1.26, 0.18], [0.66, 3.23, -0.28], [-0.36, -0.56, 3.47]]}, {"site": "O1", "mean": -1.66, "tensor": [[-2.58, -0.11, 0.62], [-0.43, -1.06, 0.43], [0.72, 0.35, -1.35]]}, {"site": "O2", "mean": -1.58, "tensor": [[-1.93, 0.96, -0.79], [0.34, -1.48, 0.23], [-0.63, 0.44, -1.35]]}, {"site": "O3", "mean": -1.64, "tensor": [[-1.46, 0.2, -0.06], [-0.13, -1.29, 0.12], [0.07, 0, -2.16]]}, {"site": "O4", "mean": -1.45, "tensor": [[-1.43, -0.16, 0.06], [-0.42, -1.71, -0.19], [0.16, -0.06, -1.2]]}], "infrared_active_frequencies_cm-1": [64, 81, 93, 99, 108, 130, 147, 187, 252, 315, 336, 382, 423, 447, 781, 787, 838, 885], "permittivity_that_each_adds": [0.18, 0.44, 0.79, 0.8, 0.88, 0.2, 0.2, 0.66, 0.03, 0.04, 0.15, 0.27, 0.26, 0.14, 0.25, 0.14, 0.08, 0.08], "other_optical_frequencies_cm-1": [84, 106, 130, 164, 170, 243, 330, 345, 410, 424, 433, 768, 805, 868, 893], "highest_polar_longitudinal_frequency_cm-1": 925}, "ground_state": {"method": "r²SCAN", "program": "dft", "energy_above_hull_meV_per_atom": 46, "magnetic_order": "antiferromagnetic", "kind_of_order_is_decided_in_this_method": false}, "notes_on_the_results": {"notes": ["Of the 5.61 that the ions add to the mean permittivity, 0.88 comes from the vibration at 108 cm⁻¹ (kinetic energy 69% Ba, 15% O and 11% Se), 0.80 from that at 99 cm⁻¹ (52% O, 22% Ag, 14% Se and 12% Ba) and 0.79 from that at 93 cm⁻¹ (56% O and 33% Ba). The lowest vibration that adds 0.1 or more is at 64 cm⁻¹ (40% Ba, 36% O and 23% Ag), and adds 0.18. The polar vibrations' mean frequency, weighted by what each adds and taken over inverse squares, is 118 cm⁻¹.", "The lowest optical vibration's kinetic energy is 40% Ba, 36% O and 23% Ag, and the highest one's 79% O and 21% Se.", "Where the gap without exact exchange is narrow or closed, as it is here, HSE06's electronic permittivity can be far off.", "The structure's symmetry forbids piezoelectricity.", "For comparison, the crystal was relaxed again and calculated wholly in PBEsol, with a U of 5 eV on Ag. Its volume there is 0.9% smaller. Its gap on the k-mesh is then 0.87 eV. That gives a mean electronic permittivity of 4.49 and a static one of 11.1, with the lowest vibration at 58 cm⁻¹. That relaxation, and any run in PBEsol with phonons or Berry phases, count in this record's times, but not in its values.", "The remaining notes are on the crystal's structure and ground state.", "The crystal's relaxation began in space group R-3 with 12 atoms in the primitive cell, and didn't keep that symmetry.", "The magnetic order is undecided, since the lowest states are too close to rank with confidence.", "Without a U, the gap in r²SCAN of a compound with moments on an open d shell can be several times too narrow."]}, "run_times": {"this_property": ["r²SCAN finite-difference Γ-point phonons with their ground state (24 atoms, 72 k-points, spin-polarised): 19 min on 16 vCPUs (Intel Xeon).", "r²SCAN single point with Berry-phase polarisation, 37 runs (24 atoms, 200 k-points, spin-polarised): 34 s to 3.6 min each on 16 vCPUs (Intel Xeon), summing to 75 min.", "HSE06 single point (24 atoms, 24 k-points, spin-polarised): 56 s on 16 vCPUs (Intel Xeon).", "HSE06 DFPT permittivity and Born charges with their ground state (24 atoms, 24 k-points, further k-points of its own for the field's response, spin-polarised): 14 min on 32 vCPUs (Intel Xeon).", "PBEsol+U single point, 4 runs (24 atoms, spin-polarised): from 8 s (30 k-points) to 37 s (120 k-points) on 16 vCPUs (Intel Xeon), summing to 92 s.", "PBEsol+U single point, 2 runs (24 atoms, 16 k-points, spin-polarised, light settings): 9 to 10 s each on 4 vCPUs (Intel Xeon).", "PBEsol+U search for the lowest filling of the orbitals, 2 runs (24 atoms, 12 k-points, spin-polarised, light settings): 14 to 21 s each on 4 vCPUs (Intel Xeon).", "PBEsol+U relaxation (24 atoms, 60 k-points, spin-polarised, 8 steps): 54 s on 16 vCPUs (Intel Xeon).", "PBEsol+U single point with band energies, 2 runs (24 atoms, 120 k-points, spin-polarised): 42 s (bands at 77 k-points) and 58 s (bands at 213 k-points) on 16 vCPUs (Intel Xeon).", "PBEsol+U DFPT Γ-point phonons, permittivity and Born charges with their ground state (24 atoms, 72 k-points, further k-points of its own for the field's response, spin-polarised): 5.5 min on 16 vCPUs (Intel Xeon).", "Together these used 35 vCPU-hours."]}}